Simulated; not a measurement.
{"formula": "FeF3", "space_group": "Cmcm", "property": "band gap", "method": {"name": "HSE06, without phonons or spin–orbit coupling", "program": "dft", "known_error": "In our tests on 44 magnetic insulators of 3d metals, HSE06 missed the measured gap, mostly an edge of absorption, by 0.7 eV on average, and was usually too wide."}, "notes": ["Whether the gap is direct is judged in the zone of the magnetic cell, which is twice as large as the crystal's primitive cell and folds its bands.", "Excitations within a partly filled d shell can absorb light far below this gap.", "The remaining notes are on the crystal's structure and ground state.", "r²SCAN+U can choose the wrong magnetic order, or give one to a crystal that really has none."], "caution": "The crystal's structure or ground state is in some doubt; see the notes after the results.", "structure": {"cell": {"a": 7.43, "b": 12.749, "c": 7.531}, "sites": [["Fe", "4a", 0, 0, 0], ["Fe", "8d", 0.25, 0.25, 0], ["F", "4c", 0, 0.0346, 0.25], ["F", "8f", 0, 0.2835, 0.0417], ["F", "8g", 0.2181, 0.7218, 0.25], ["F", "16h", 0.1836, 0.105, 0.5399]], "relaxed_in": "r²SCAN+U (U = 2.5 eV on Fe)", "starting_structure": "a calculated one from the Materials Project"}, "values": {"band_gap_eV": 5.03, "gap_type": "indirect, but nearly direct", "least_direct_gap_eV": 5.05, "sizes_of_the_largest_moments_within_atomic_spheres_μB": {"Fe": 4.13, "F": 0.16}}, "measured": ["Measured on FeF3 (Fd-3m): ordered moment 3.32 μB (for Fe, by neutron scattering).", "Measured on FeF3 (pyrochlore, Fd-3m): ordered moment 3.32 μB (for Fe, neutron diffraction)."], "ground_state": {"method": "r²SCAN+U", "program": "dft", "energy_above_hull_meV_per_atom": 16, "band_gap_eV": 3.75, "magnetic_order": "antiferromagnetic"}, "notes_on_the_results": {"notes": ["The remaining notes are on the crystal's structure and ground state.", "The crystal lies 16 meV per atom above another structure of this formula, a measured one (COD 1000476) in space group R-3c.", "A non-collinear magnetic order, of which none was calculated, is likely to be lower."]}, "run_times": {"this_property": ["HSE06 single point with band energies (48 atoms, 8 k-points, bands at 4 k-points, spin-polarised): 2.0 min on 32 vCPUs (Intel Xeon)."]}}